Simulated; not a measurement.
{"formula": "La5As4S", "space_group": "Immm", "property": "electric field gradients and quadrupole couplings", "method": {"name": "r²SCAN+rVV10", "program": "dft", "known_error": "In our tests on 74 crystals, 83 quadrupole couplings of various elements lay typically 10% from the measured ones, and within 25% four times in five, though small ones can be far off."}, "notes": ["The gradients are for atoms at rest. Vzz is the tensor's principal value of largest size. A coupling is the size of eQVzz/h, for the isotope's tabulated quadrupole moment Q (Stone, IAEA, INDC(NDS)-0833, 2021). A site's number counts its element's sites in the structure's order.", "At La1, La2, La3 and S, a coarser mesh of k-points may change the gradient by up to a quarter, or by 0.04 × 10²¹ V/m² where it is small."], "caution": "Some of these results are doubtful; see the notes after them.", "values": {"sites": {"La1": {"Vzz_1e21_V_per_m2": 10.5, "asymmetry": 0.05, "isotope": "139La", "quadrupole_coupling_size_MHz": 52.4, "highest_NQR_line_MHz": 11.2}, "La2": {"Vzz_1e21_V_per_m2": -1.36, "asymmetry": 0.36, "isotope": "139La", "quadrupole_coupling_size_MHz": 6.79, "highest_NQR_line_MHz": 1.44}, "La3": {"Vzz_1e21_V_per_m2": -3.95, "asymmetry": 0.36, "isotope": "139La", "quadrupole_coupling_size_MHz": 19.7, "highest_NQR_line_MHz": 4.15}, "As1": {"Vzz_1e21_V_per_m2": 0.55, "asymmetry": 0.56, "Vzz_axis": "along b (towards a neighbouring La)", "isotope": "75As", "quadrupole_coupling_size_MHz": 4.13, "highest_NQR_line_MHz": 2.17}, "As2": {"Vzz_1e21_V_per_m2": -0.48, "asymmetry": 0.1, "Vzz_axis": "along a", "isotope": "75As", "quadrupole_coupling_size_MHz": 3.59, "highest_NQR_line_MHz": 1.8}, "S": {"Vzz_1e21_V_per_m2": 0.54, "asymmetry": 0.88, "isotope": "33S", "quadrupole_coupling_size_MHz": 0.907, "highest_NQR_line_MHz": 0.508}}}, "structure": {"cell": {"a": 4.33, "b": 6.116, "c": 21.602}, "sites": [["La", "2a", 0, 0, 0], ["La", "4i", 0, 0, 0.2004], ["La", "4i", 0, 0, 0.4001], ["As", "4j", 0.5, 0, 0.0986], ["As", "4j", 0.5, 0, 0.3021], ["S", "2d", 0.5, 0, 0.5]], "relaxed_in": "r²SCAN+rVV10", "starting_structure": "a calculated one from the Alexandria database"}, "ground_state": {"method": "r²SCAN+rVV10", "program": "dft", "energy_above_hull_meV_per_atom": 4, "magnetic_order": "none"}, "notes_on_the_results": {"notes": ["At As1, a coarser mesh of k-points changes the gradient by 5%.", "At As2, a coarser mesh of k-points changes the gradient by 7%.", "By Löwdin's projections, As1's p orbital along the axis of Vzz holds 1.32 electrons, and the two across it 1.32 each on average; As2's p orbital along the axis of Vzz holds 1.32 electrons, and the two across it 1.32 each on average. These counts move charge from anions to cations, so they compare only between sites with like neighbours, and to about 0.03 electron. In our tests an imbalance of under 0.2 electron followed the gradient poorly.", "Where the asymmetry is near 1, Vzz's sign and axis say little."]}, "run_times": {"this_property": ["r²SCAN+rVV10 single point with electric field gradients, 2 runs (10 atoms): 20 s (675 k-points) and 28 s (1,620 k-points) on 16 vCPUs (AMD EPYC).", "r²SCAN+rVV10 single point (10 atoms, 336 k-points): 14 s on 16 vCPUs (AMD EPYC).", "Together these used 17 vCPU-minutes."]}}